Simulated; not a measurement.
{"formula": "MgCr2Pd8", "space_group": "C2/m", "property": "relaxed structure and formation energy", "method": {"name": "r²SCAN", "program": "dft", "known_error": "On magnetic metals in our tests, it missed measured formation enthalpies by 0.08 eV per atom and volumes by 2% on average. Its competing phases and elements may have used any of our builds. Put on one zero, their energies agreed within 0.13 meV per atom in nine of ten, but about one magnetic run in fifty ended in another state."}, "notes": ["A learned potential took the relaxation's first steps, and DFT finished it. No distortion of lower symmetry was looked for, except any that an order of spins or orbitals brings, so the crystal may be unstable against one.", "The hull is built from a list of measured and predicted phases of these elements, in the same method. Most of those were relaxed by a learned potential and then loosely by DFT, which in a few left the potential's cell as it was.", "In our tests the cohesive energies of 22 transition metals missed by 0.4 eV per atom on average, and a compound carries its elements' errors in proportion.", "The states at the Fermi level are averaged over about 0.1 eV.", "A label such as Pd1 counts that element's sites, in the structure's order.", "Our list of phases has no other structure of this formula, so none was compared.", "r²SCAN puts the magnetic metals Cr, Fe and Co too low in energy beside many of their compounds, so one that has been made can seem unstable, most of all where that element is among its competing phases. In our tests, the formation energies of CoSb, Co₂P, Zr₂Co, HfCo₂, FeGe, FeSi and Cr₃Si lay about 0.1 to 0.2 eV per atom above measured ones, but those of Pt's alloys with Cr or Fe (CrPt₃, FePt, FePt₃ and Fe₃Pt) lay about as far below.", "A non-collinear magnetic order, of which none was calculated, may be lower.", "r²SCAN can give a metal moments that are too large, or that the real one lacks, and can choose the wrong order."], "structure": {"cell": {"a": 13.945, "b": 3.953, "c": 6.193, "beta": 106.26}, "sites": [["Mg", "2a", 0, 0, 0], ["Cr", "4i", 0.274, 0, 0.3588], ["Pd", "4i", 0.096, 0, 0.4608], ["Pd", "4i", 0.1816, 0, 0.9179], ["Pd", "4i", 0.3581, 0, 0.8059], ["Pd", "4i", 0.4548, 0, 0.2718]], "relaxed_in": "r²SCAN", "before_relaxation": {"source": "a calculated one from the Alexandria database", "space_group": "C2/m", "cell": {"a": 14.016, "b": 3.999, "c": 6.247, "beta": 106.61}, "sites": [["Mg", "2a", 0, 0, 0], ["Cr", "4i", 0.277, 0, 0.3511], ["Pd", "4i", 0.0986, 0, 0.4621], ["Pd", "4i", 0.1806, 0, 0.9187], ["Pd", "4i", 0.3552, 0, 0.7993], ["Pd", "4i", 0.4557, 0, 0.2727]]}}, "values": {"formation_energy_eV_per_atom": -0.26, "energy_above_hull_meV_per_atom": 17, "cohesive_energy_eV_per_atom": 4.03, "band_gap_eV": 0.0, "states_at_fermi_level_per_eV_per_atom": 0.78, "unenhanced_sommerfeld_coefficient_mJ_per_K2_per_mol_of_atoms": 1.83, "density_g_per_cm3": 9.93, "volume_Å3_per_atom": 14.9, "magnetic_order": "antiferromagnetic", "kind_of_order_is_decided_in_this_method": true, "net_moment_μB_per_formula_unit": 0.0, "dimensions_of_bonding": 3, "is_polar": false, "nearest_neighbours_Å": {"Cr–Pd": 2.67, "Mg–Pd": 2.72}, "neighbours": {"Mg": "12 Pd at 2.72 to 2.82 Å [cuboctahedron]", "Cr": "10 Pd at 2.67 to 2.80 Å and 2 Cr at 2.84 Å [cuboctahedron]", "Pd1": "3 Cr (2 at 2.70 and 1 at 2.73 Å), 8 Pd at 2.75 to 2.85 Å and 1 Mg at 2.79 Å [cuboctahedron]", "Pd2": "3 Cr (1 at 2.67 and 2 at 2.80 Å), 1 Mg at 2.72 Å and 8 Pd (3 at 2.74, 1 at 2.75 and 4 at 2.77 Å) [cuboctahedron]", "Pd3": "3 Cr (1 at 2.69 and 2 at 2.70 Å), 7 Pd at 2.74 to 2.82 Å and 2 Mg at 2.82 Å [cuboctahedron]", "Pd4": "1 Cr at 2.72 Å, 9 Pd at 2.75 to 2.82 Å and 2 Mg at 2.78 Å [cuboctahedron]"}, "shortest_distances_of_other_pairs_Å": {"Mg–Cr": 3.84, "Mg–Mg": 3.95}, "lowest_mixture_of_other_formulas": [{"formula": "CrPd3", "space_group": "Pm-3m", "share_of_atoms": 0.727, "formation_energy_eV_per_atom": -0.161, "structure_is_from": "the Materials Project"}, {"formula": "MgPd2", "space_group": "Pnma", "share_of_atoms": 0.273, "formation_energy_eV_per_atom": -0.587, "structure_is_from": "the Materials Project"}], "energy_above_that_mixture_meV_per_atom": 17}, "notes_on_the_results": {"notes": ["The formation energy is relative to hcp Mg, antiferromagnetic bcc Cr and fcc Pd (ferromagnetic in r²SCAN, unlike the real metal; the moments lower that metal by about 10 meV per Pd atom)."]}, "run_times": {"relaxation_and_ground_state": ["The learned potential PET-OMat, first guess at the structure, which DFT may not use (11 atoms): 9 s on 4 vCPUs (AMD EPYC).", "r²SCAN single point (11 atoms, 72 k-points, spin-polarised): 15 s on 4 vCPUs (AMD EPYC).", "r²SCAN single point, 18 runs (spin-polarised): from 9 s (11 atoms, 200 k-points, light settings) to 52 s (11 atoms, 600 k-points) on 16 vCPUs (AMD EPYC), summing to 7.2 min.", "r²SCAN relaxation, 2 runs (11 atoms, 240 k-points, spin-polarised, 5 steps): 25 to 34 s each on 16 vCPUs (AMD EPYC).", "r²SCAN single point with band energies (11 atoms, 600 k-points, bands at 404 k-points, spin-polarised): 80 s on 16 vCPUs (AMD EPYC).", "Together these used 2.6 vCPU-hours."]}}